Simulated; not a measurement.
{"formula": "La3(SeO3)4F", "space_group": "P6_3mc", "property": "electronic permittivity and Born charges", "method": {"name": "HSE06 perturbation theory, with the ions held, on the structure from r²SCAN", "program": "dft", "known_error": "In our tests of HSE06 on 19 crystals without moments, the electronic permittivity was typically 2% from the measured one, and at worst 35% too low."}, "notes": ["The indices and the reflectance, at normal incidence, hold well below the gap and above the vibrations, and the polarisability is by Clausius and Mossotti's relation. A single permittivity is a mean over directions, and the single index and the reflectance follow from the mean electronic permittivity. The principal indices are listed lowest first, and the birefringence is their spread.", "Tensors have x along a and y in the plane of a and b, and a Born tensor is that of the atom at its site's listed position, with a row for each direction of the field. An element's sites are numbered in the structure's order.", "The structure's stability wasn't tested in HSE06.", "The remaining notes are on the crystal's structure and ground state.", "The gap in r²SCAN is typically 20 to 30% too narrow, by our tests."], "structure": {"cell": {"a": 10.752, "c": 7.313}, "sites": [["La", "6c", 0.4638, 0.5362, 0], ["Se", "2b", "1/3", "2/3", 0.4265], ["Se", "6c", 0.1567, 0.8433, 0.7675], ["O", "6c", 0.1818, 0.8182, 0.9912], ["O", "6c", 0.4157, 0.5843, 0.3222], ["O", "12d", 0.0841, 0.414, 0.6974], ["F", "2b", "1/3", "2/3", 0.9572]], "relaxed_in": "r²SCAN", "starting_structure": "a guess, made by putting other elements into another crystal's structure, and relaxing or resizing it with learned potentials"}, "values": {"electronic_permittivity": 2.83, "refractive_index": 1.68, "principal_refractive_indices": [1.675, 1.688, 1.688], "birefringence": 0.013, "reflectance_below_the_gap": 0.065, "electronic_polarisability_Å3_per_formula_unit": 33.2, "electronic_permittivity_tensor": [[2.85, 0, 0], [0, 2.85, 0], [0, 0, 2.81]], "born_charges_e": [{"site": "La", "mean": 4.12, "tensor": [[4.38, -0.54, 0.4], [-0.54, 3.76, -0.23], [0.44, -0.26, 4.22]]}, {"site": "Se1", "mean": 2.8, "tensor": [[3.31, 0, 0], [0, 3.31, 0], [0, 0, 1.78]]}, {"site": "Se2", "mean": 2.38, "tensor": [[1.92, 0.84, -0.06], [0.84, 2.89, 0.03], [-0.17, 0.1, 2.34]]}, {"site": "O1", "mean": -1.5, "tensor": [[-1.17, -0.27, -0.03], [-0.27, -1.48, 0.02], [-0.57, 0.33, -1.86]]}, {"site": "O2", "mean": -1.88, "tensor": [[-2.52, 1.02, 0.89], [1.02, -1.34, -0.51], [0.15, -0.09, -1.78]]}, {"site": "O3", "mean": -1.8, "tensor": [[-2.67, 1.1, -0.59], [0.33, -1.11, -0.01], [-0.63, 0.21, -1.64]]}, {"site": "F", "mean": -1.35, "tensor": [[-1.66, 0, 0], [0, -1.66, 0], [0, 0, -0.72]]}]}, "ground_state": {"method": "r²SCAN", "program": "dft", "energy_above_hull_meV_per_atom": 0, "magnetic_order": "none"}, "run_times": {"this_property": ["HSE06 single point (40 atoms, 2×2×2 k-mesh): 27 s on 16 vCPUs (AMD EPYC).", "HSE06 DFPT permittivity and Born charges with their ground state (40 atoms, 2×2×2 k-mesh, further k-points of its own for the field's response): 3.1 min on 32 vCPUs (Intel Xeon).", "Together these used 1.8 vCPU-hours."]}}